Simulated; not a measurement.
{"formula": "V2Mo3Cr2", "space_group": "C2/m", "property": "plasma frequency and Fermi velocity", "method": {"name": "r²SCAN", "program": "The DFT code and BoltzTraP2 26.3.1", "known_error": "In our tests on 28 metals, its plasma frequencies missed the measured ones by 13% in the median and were mostly too high, most of all in the magnets Fe and FeSn, at 1.7 and 2.6 times the measured."}, "notes": ["BoltzTraP2 interpolated the bands from 16632 irreducible k-points. The sums over the Fermi surface are at 300 K, without spin–orbit coupling. The plasma frequency is Drude's, unscreened. All electrons are taken to have one mean free path λ, which isn't calculated. Correlations that make electrons heavier are left out.", "These are the figures of the magnetic order that is given, and can change much with that order.", "The remaining notes are on the crystal's structure and ground state.", "r²SCAN puts the magnetic metals Cr, Fe and Co too low in energy beside many of their compounds, so one that has been made can seem unstable, most of all where that element is among its competing phases.", "r²SCAN can give a metal moments that are too large, or that the real one lacks, and can choose the wrong order."], "values": {"plasma_frequency_eV": 4.62, "rms_fermi_velocity_1e5_m_per_s": 5.58, "resistivity_times_mean_free_path_1e-16_ohm_m2": 13.5, "lowest_plasma_frequency_eV": 3.58, "highest_plasma_frequency_eV": 5.5, "resistivity_times_mean_free_path_along_best_axis_1e-16_ohm_m2": 9.63, "resistivity_times_mean_free_path_along_worst_axis_1e-16_ohm_m2": 22.1}, "structure": {"cell": {"a": 9.585, "b": 3.045, "c": 6.863, "beta": 98.48}, "sites": [["V", "4i", 0.4279, 0, 0.2918], ["Mo", "2a", 0, 0, 0], ["Mo", "4i", 0.2858, 0, 0.8504], ["Cr", "4i", 0.1422, 0, 0.4317]], "relaxed_in": "r²SCAN", "starting_structure": "a calculated one from the Alexandria database"}, "ground_state": {"method": "r²SCAN", "program": "dft", "energy_above_hull_meV_per_atom": 96, "magnetic_order": "antiferromagnetic"}, "notes_on_the_results": {"notes": ["The plasma frequency is 5.50 eV along b, 4.59 at 10° from the normal to the bc plane and 3.58 at 10° from c, with a root mean square of 4.62. On their own k-mesh, these sums have 0.37 states per eV and atom at the Fermi level.", "The resistivity times λ is 9.63 × 10⁻¹⁶ Ω m² along b, 13.7 at 8° from the normal to the bc plane and 22.1 at 8° from c, with a harmonic mean of 13.5."]}, "run_times": {"this_property": ["r²SCAN single point with band energies, 63 runs (14 atoms, 480 k-points, spin-polarised): from 41 s (bands at 104 k-points) to 83 s (bands at 320 k-points) on 16 vCPUs (AMD EPYC), summing to 69 min.", "BoltzTraP2, band interpolation and Boltzmann transport, 4 runs (14 atoms): from 8 s (20 bands, 104 irreducible k-points) to 39 s (22 bands, 2,181 irreducible k-points) on 4 vCPUs (AMD EPYC), summing to 66 s.", "BoltzTraP2, band interpolation and Boltzmann transport, 2 runs (14 atoms, 22 bands): 1.9 min (6,080 irreducible k-points) and 19 min (16,632 irreducible k-points) on 32 vCPUs.", "Together these used 29 vCPU-hours."]}}